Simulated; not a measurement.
{"formula": "BaGeP2", "space_group": "C2/c", "property": "refractive index and optical absorption", "method": {"name": "r²SCAN+rVV10 by independent particles, moved to HSE06's gap, without excitons, local fields, phonons or spin–orbit coupling", "program": "dft", "known_error": "In our tests on 54 crystals with direct gaps over 1.2 eV, it missed the refractive index measured below the gap by 3% on average, while Abbe numbers were about a quarter too high, and absorption near the edge was often only half the measured."}, "notes": ["The onsets share the error of HSE06's gap. In our tests on 150 semiconductors to which it gave 1 to 4 eV, HSE06 missed the measured gap by 0.3 eV on average, and was up to about 1 eV too narrow in ionic ones."], "caution": "Some of these results are doubtful; see the notes after them.", "values": {"refractive_index_at_long_wavelengths": 2.97, "electronic_permittivity": 8.83, "refractive_index_at_589_nm": 3.45, "refractive_index_at_589_nm_by_polarisation": {"along c": 3.42, "along b": 3.47, "perpendicular to the bc plane": 3.47}, "birefringence_at_long_wavelengths": 0.004, "birefringence_at_589_nm": 0.056, "abbe_number": null, "onset_of_direct_absorption_at_1_per_μm_eV": 2.01, "onset_above_band_gap_eV": 0.58, "onset_of_direct_absorption_at_10_per_μm_eV": 2.55, "direct_absorption_at_589_nm_per_μm": 1.6, "efficiency_of_an_ideal_solar_cell_0.5_μm_thick_by_direct_absorption_percent": 16.8}, "structure": {"cell": {"a": 10.617, "b": 10.615, "c": 14.821, "beta": 100.19}, "sites": [["Ba", "8f", 0.0357, 0.1866, 0.3958], ["Ba", "8f", 0.2162, 0.4366, 0.1128], ["Ge", "8f", 0.1032, 0.1885, 0.6644], ["Ge", "8f", 0.1455, 0.4375, 0.8343], ["P", "4e", 0, 0.4253, 0.25], ["P", "4e", 0, 0.948, 0.25], ["P", "8f", 0.0458, 0.3138, 0.9317], ["P", "8f", 0.2056, 0.0619, 0.5693], ["P", "8f", 0.2389, 0.187, 0.2506]], "relaxed_in": "r²SCAN+rVV10", "starting_structure": "a calculated one from the Alexandria database"}, "ground_state": {"method": "r²SCAN+rVV10", "program": "dft", "energy_above_hull_meV_per_atom": 25, "magnetic_order": "none"}, "notes_on_the_results": {"notes": ["Every transition is moved up by 0.43 eV, which makes the least direct gap 1.46 eV, as in HSE06. The band gap in HSE06 is 1.43 eV, and without phonons nothing is absorbed between the two.", "The transition across r²SCAN+rVV10's least direct gap, at Γ, is forbidden or nearly so: its Kane energy 2|p|²/m is under 0.01 eV. The first transition at that point whose mean Kane energy is 1 eV or more lies 1.04 eV higher.", "Direct absorption that is under 1 per μm, but can still matter in a thick piece, begins at the least direct gap of 1.46 eV.", "Some polarisation reaches 1 per μm at 1.95 eV, and at 2.11 eV all of them do, a spread of 0.16 eV. The first polarisation lies at 38° from a and the last nearly perpendicular to the ab plane, 59° apart.", "Up to 8 eV, the mean ε₂, smoothed by 0.1 eV, has a peak of 16 at 4.8 eV.", "Light of 589 nm lies above the direct gap, so the index there is the real part of a complex one, which we haven't tested and which can change fast with the wavelength. The mean index rises by 0.5468 from 656 to 486 nm, for an Abbe number of 4.5, which doesn't count, since the crystal absorbs at or near those wavelengths.", "Sunlight (AM1.5G) offers 31.7 mA/cm² above the band gap of 1.43 eV, of which a film 500 nm thick on a mirror, with no reflection at its front, absorbs 16.3. With only the radiative loss of a perfect absorber with that gap, a film's efficiency would be 16.8%.", "The remaining notes are on the crystal's structure and ground state.", "At its size, the gap in r²SCAN+rVV10 is typically 20 to 40% too narrow, by our tests, and can be under half the real one."]}, "run_times": {"this_property": ["HSE06 single point with band energies (32 atoms, 16 k-points, bands at 4 k-points): 49 s on 32 vCPUs (AMD EPYC).", "r²SCAN+rVV10 single point with independent-particle optics (32 atoms, 24 k-points, 12-point k-mesh for the optics, 324 bands, k·p interpolation between the k-points): 62 s on 16 vCPUs (AMD EPYC).", "r²SCAN+rVV10 single point with independent-particle optics (32 atoms, 24 k-points, 1 k-point for the optics, 88 empty bands): 40 s on 16 vCPUs (AMD EPYC).", "Together these used 53 vCPU-minutes."]}}